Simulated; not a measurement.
{"formula": "La2Pt4AuGa3", "space_group": "P-4m2", "property": "optical response and colour of a metal", "method": {"name": "r²SCAN", "program": "dft", "known_error": "In our tests on 21 metals, its reflectance near 633 nm missed the measured one by 4 percentage points in the median, but by 19 to 28 in copper, TiN and AuAl₂, and in an earlier test by 38 in VN."}, "notes": ["The spectrum is that of independent particles, without local fields or spin–orbit coupling. The free electrons' damping isn't calculated, but taken as 0.1 eV. The transitions between bands are smeared by 0.1 eV, and their lifetimes, which would smooth peaks and dips, are left out.", "A reflectance is a flat surface's at normal incidence, and the colour is that of its mirror reflection in daylight. They and ε are means over polarisations. The film is free-standing and has that mean ε, and the sunlight is AM1.5G. The sphere is far smaller than the wavelength, and a value for a range is a mean over photon energy. The dip is the lowest clear local minimum from 390 to 750 nm, and its place is only rough.", "r²SCAN misplaces the f levels of La, so the transitions from or to them are unreliable.", "The lowest plasmon is taken as the first energy at which ε₁ rises through zero with an ε₂ under 2, or under 5 if that zero is sharp. The strongest peak of energy loss can lie far higher. Over 8 eV ε₁ often grazes zero, so the plasmon can be many eV wide, and another zero could have counted. Its energy hasn't been tested against measurement."], "structure": {"cell": {"a": 4.16, "c": 11.42}, "sites": [["La", "2g", 0, 0.5, 0.2552], ["Pt", "1a", 0, 0, 0], ["Pt", "1b", 0.5, 0.5, 0], ["Pt", "2g", 0, 0.5, 0.6578], ["Au", "1c", 0.5, 0.5, 0.5], ["Ga", "1d", 0, 0, 0.5], ["Ga", "2g", 0, 0.5, 0.8749]], "relaxed_in": "r²SCAN", "starting_structure": "a calculated one from the Alexandria database"}, "values": {"unscreened_plasma_energy_of_free_electrons_eV": 3.95, "least_unscreened_plasma_energy_over_polarisations_eV": 3.53, "polarisation_of_plasmon_and_onset": "across c", "lowest_plasmon_eV": 12.68, "interband_onset_eV": null, "reflectance_percent": {"450 nm": 42, "550 nm": 48, "633 nm": 52, "650 nm": 54}, "permittivity_at_633_nm": {"ε1": -3.1, "ε2": 14}, "dip_in_reflectance": {"wavelength_nm": 430, "reflectance_percent": 42}, "interband_ε2": {"0.5 eV": 102, "0.75 eV": 60, "1 eV": 37, "1.25 eV": 27, "1.5 eV": 19, "2 eV": 13, "3 eV": 12, "5 eV": 7.8}, "plasmonic_quality_−ε1/ε2_at_633_nm": 0.23, "colour_CIELAB": {"L*": 75, "a*": 3, "b*": 7, "C*": 7}, "sunlight_absorbed_by_an_opaque_piece_percent": 40, "daylight_through_a_10_nm_film_percent": 35, "width_of_hyperbolic_range_eV": 0.0, "absorption_of_a_small_sphere_in_water_um2_per_um3": {"400 to 700 nm": 20, "700 to 1350 nm": 5.9}, "mean_interband_ε2_from_800_to_2500_nm": 45}, "ground_state": {"method": "r²SCAN", "program": "dft", "energy_above_hull_meV_per_atom": 27, "magnetic_order": "none"}, "notes_on_the_results": {"notes": ["The free electrons' plasma energy is 3.95 eV (4.1 across c and 3.5 along c). The plasmon is given for light polarised across c, where the crystal conducts best. That polarisation's ε₁ first rises through zero at 2.64 eV, but with an ε₂ of 12 that is too damped to count as a plasmon. The lowest zero that is sharp, or has little loss, is the plasmon at 12.68 eV.", "For light polarised across c, the ε₂ of the transitions between bands is already over 1 at 0.3 eV, the lowest energy that is looked at, so no onset is given. A clear window, in which it stays under 1 just above the plasmon, is looked for only where the plasmon lies under 5 eV.", "At 633 nm, depending on the polarisation, it reflects 54% across c and 49% along c, a contrast of 4 points by the unrounded values.", "The absorption of a small sphere of it in water has no strong, clear peak between 0.5 and 5 eV, but rises to 62 μm² per μm³ by 5 eV. The sphere's plasmon needs ε₁ near −3.5 and a small ε₂.", "From 3.13 eV to 4.24 eV, ε₁ is negative for one polarisation and positive for another, and that is the widest of several such stretches. But to count as hyperbolic it has to be larger in size than ε₂ in both, and no such range is 0.05 eV wide. Within that stretch it comes nearest at 3.56 eV, where ε is −1.5 + 10i across c and 3.6 + 10i along c."]}, "run_times": {"this_property": ["r²SCAN single point with independent-particle optics (10 atoms, 288 k-points, 181 bands, k·p interpolation between the k-points): 2.9 min on 4 vCPUs (AMD EPYC)."]}}